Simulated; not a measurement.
{"formula": "MnInO3", "space_group": "P6_3cm", "property": "magnetic ordering temperature, exchange couplings and magnons", "method": {"name": "r²SCAN linear response, with a classical Monte Carlo", "program": "The DFT code and UppASD 6.0.2"}, "notes": ["These values belong to the calculated collinear order, which may well not be the real one, and another order would have others.", "The spins are turned slightly, with all the electrons free to relax, and the energy is mapped on E = −Σ J e·e over pairs of unit vectors, so a positive J favours parallel spins.", "The response leaves out the U with which the crystal was relaxed.", "The model leaves out anisotropy, which can hold a collinear order against a small gain.", "The Curie–Weiss temperature is much rougher than an ordering temperature, and can have the wrong sign where couplings compete.", "A coupling's neighbours are the number of such pairs that an atom of its first site has, on average.", "With the same couplings, quantum spins S would have mean-field and Curie–Weiss temperatures (S + 1)/S times as large as these classical ones.", "The remaining notes are on the crystal's structure and ground state.", "In our tests on oxides, the gap in r²SCAN with a U missed measured ones by 0.5 eV on average, and was about as often too wide as too narrow.", "r²SCAN+U can choose the wrong magnetic order, or give one to a crystal that really has none."], "caution": "Some of these results are doubtful; see the notes after them.", "values": {"curie_temperature_K": null, "mean_field_temperature_K": null, "curie_weiss_temperature_K": -370, "model_keeps_the_order": false, "magnon_bandwidth_meV": null, "mean_spins_with_what_they_induce_μB": {"Mn": 3.84}, "chief_couplings": [{"pair": "Mn–Mn", "distance_Å": 3.41, "neighbours": 4, "spins": "67% opposed", "J_meV": -18.5}, {"pair": "Mn–Mn", "distance_Å": 3.43, "neighbours": 2, "spins": "67% opposed", "J_meV": -18.1}, {"pair": "Mn–Mn", "distance_Å": 5.91, "neighbours": 6, "spins": "parallel", "J_meV": {"from": 0.9, "to": 1.7}}, {"pair": "Mn–Mn", "distance_Å": 6.07, "neighbours": 6, "spins": "44% opposed", "J_meV": 0.26}, {"pair": "Mn–Mn", "distance_Å": 6.81, "neighbours": 2, "spins": "67% opposed", "J_meV": 1.0}, {"pair": "Mn–Mn", "distance_Å": 6.83, "neighbours": 4, "spins": "67% opposed", "J_meV": 1.0}]}, "structure": {"cell": {"a": 5.912, "c": 11.477}, "sites": [["Mn", "6c", 0.3347, 0, 0], ["In", "2a", 0, 0, 0.228], ["In", "4b", "1/3", "2/3", 0.2634], ["O", "2a", 0, 0, 0.026], ["O", "4b", "1/3", "2/3", 0.4831], ["O", "6c", 0.3097, 0, 0.8348], ["O", "6c", 0.3591, 0, 0.1646]], "relaxed_in": "r²SCAN+U (U = 1.7 eV on Mn)", "starting_structure": "a calculated one from the Materials Project"}, "measured": ["The measured magnetic order is antiferromagnetic, with a magnetic cell doubled along c, at 1.5 K, by neutron diffraction, on a powder (Fabrèges et al., arXiv:1105.3640, 2011).", "The measured Néel temperature is about 118 K, by heat capacity, on single crystals (Yu et al., arXiv:1406.4405, 2014).", "A real order can be non-collinear, or repeat over a longer distance than any of the few arrangements that are calculated."], "ground_state": {"method": "r²SCAN+U", "program": "dft", "energy_above_hull_meV_per_atom": 0, "magnetic_order": "ferrimagnetic", "kind_of_order_is_decided_in_this_method": false}, "notes_on_the_results": {"notes": ["In this calculation it is an insulator.", "All of one atom's couplings add up to: Mn +41.6 meV. In such a sum each counts as positive where it favours this order. The model fades them out between 7 and 14 Å, and each sum is of the faded ones, though the chief couplings are given whole. In the model, parallel spins lie 69 meV per spin above this order, with the structure held.", "Cooled in UppASD, the model ends in a spiral or canted state, 8.6 meV per spin below this order. That gain is 29.0% of the cooled state's energy. In that state the Mn–Mn pairs at 3.41 Å that are parallel in this order have a mean cosine of −0.50, and the Mn–Mn pairs at 3.41 Å that are opposed in this order have a mean cosine of −0.50.", "In a classical Monte Carlo (UppASD) the cooled state orders at 76 K, against 230 K in mean field. Since that state isn't the collinear order that was calculated, neither of its temperatures is given as a value. Couplings from small turns may not hold so far from the calculated order, so they suggest only that turning some spins would lower it. In one direction its order has next to no stiffness, since its layers or chains are hardly coupled or since couplings cancel, and a lone layer or chain of such spins never quite orders. So the Monte Carlo's figure is only an estimate: the temperature at which the order spreads across the finite sample that was simulated, or across one of its layers. Whether and where the real crystal orders would depend on its anisotropy and on quantum fluctuations, which are left out. In a ferrimagnet the Curie–Weiss temperature describes only the susceptibility far above the transition, and says little about the transition itself.", "The response is on a k-mesh of 108 points, with a smearing of 0.05 eV.", "For Cr, Mn, Fe and Ni, r²SCAN's couplings are usually too strong (judging by Alaei et al., arXiv:2504.15764). Classical spins order too low, which partly hides that in the temperature.", "The remaining notes are on the crystal's structure and ground state.", "The crystal's relaxation began in space group P-3c1 with 30 atoms in the primitive cell, and didn't keep that symmetry."]}, "run_times": {"this_property": ["r²SCAN single point (30 atoms, 50 k-points, spin-polarised, light settings): 43 s on 16 vCPUs (AMD EPYC).", "r²SCAN single point with exchange couplings (30 atoms, 108 k-points, spin-polarised): 25 min on 16 vCPUs (Intel Xeon).", "UppASD, classical Heisenberg Monte Carlo temperature scan with the model's ground state (6 spins and 582 couplings per cell, supercells of some thousands of spins): 7.1 min on 2 vCPUs (AMD EPYC).", "Together these used 7.0 vCPU-hours."]}}